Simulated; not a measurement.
{"formula": "Pd12Cu3Sn", "space_group": "P4/mmm", "property": "electric field gradients and quadrupole couplings", "method": {"name": "r²SCAN", "program": "dft", "known_error": "In our tests on 74 crystals, 83 quadrupole couplings of various elements lay typically 10% from the measured ones, and within 25% four times in five, though small ones can be far off."}, "notes": ["Spin–orbit coupling is left out, which can move the gradients at and beside Sn. In our tests it moved some heavy elements' by next to nothing, and Bi's in Bi₂Se₃ by over half."], "caution": "Some of these results are doubtful; see the notes after them.", "values": {"sites": null}, "structure": {"cell": {"a": 3.902, "c": 15.35}, "sites": [["Pd", "1a", 0, 0, 0], ["Pd", "1b", 0, 0, 0.5], ["Pd", "2g", 0, 0, 0.2437], ["Pd", "4i", 0, 0.5, 0.1217], ["Pd", "4i", 0, 0.5, 0.3674], ["Cu", "1c", 0.5, 0.5, 0], ["Cu", "2h", 0.5, 0.5, 0.2443], ["Sn", "1d", 0.5, 0.5, 0.5]], "relaxed_in": "r²SCAN", "starting_structure": "a calculated one from the Alexandria database"}, "ground_state": {"method": "r²SCAN", "program": "dft", "energy_above_hull_meV_per_atom": 27, "magnetic_order": "none"}, "notes_on_the_results": {"notes": ["The gradients are for atoms at rest. Vzz is the tensor's principal value of largest size, in 10²¹ V/m², and η its asymmetry. C_Q is the size of eQVzz/h, for ⁶³Cu, which has spin 3/2 and Q = −220 mb (Stone, IAEA, INDC(NDS)-0833, 2021). A site's number counts its element's sites in the structure's order. None is given as a value, since a gradient at Cu didn't settle.", "The gradient at Cu1 didn't settle, since its Vzz of about −0.15 changes by 0.06 on a coarser mesh of k-points.", "At Cu2, Vzz = −0.22 along c and η = 0, so ⁶³Cu has C_Q = 1.17 MHz and its NQR line at 0.585 MHz. A coarser mesh of k-points changes it by 16%.", "By Löwdin's projections, Cu2's d orbitals hold 9.76 electrons, and dxy + dx²−y² − (dxz + dyz)/2 − dz² is −0.01, with z along the axis of Vzz. These counts move charge from anions to cations, so they compare only between sites with like neighbours, and to about 0.03 electron. A positive imbalance makes Vzz more positive, but uneven p orbitals, which aren't counted, often outweigh it.", "Vzz at other sites: Pd1 +2.55, Pd2 −7.33, Pd3 +1.09, Pd4 +1.42 (with η = 0.91, so of unsure sign), Pd5 −3.16, Sn −1.45.", "At another element's site that isn't called unsure, a coarser mesh of k-points may change the gradient by up to a quarter, or by 0.04 × 10²¹ V/m² where it is small."]}, "run_times": {"this_property": ["r²SCAN single point with electric field gradients (16 atoms, 768 k-points): 36 s on 16 vCPUs (Intel Xeon).", "r²SCAN single point with electric field gradients (16 atoms, 392 k-points): 85 s on 4 vCPUs (Intel Xeon).", "r²SCAN single point (16 atoms, 864 k-points): 33 s on 16 vCPUs (AMD EPYC).", "Together these used 24 vCPU-minutes."]}}